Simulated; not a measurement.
{"formula": "MgPa4O10", "space_group": "I4/m", "property": "Bader charges", "method": {"name": "r²SCAN, with Bader's analysis of the density", "program": "our DFT code", "known_error": "In our tests on over 100 crystals, our DFT code's and VASP's mean charges of an element differed by 0.01 e in the median, and by about 0.3 e at most, in perchlorates, where our DFT code's match a calculation with all the electrons."}, "notes": ["A Bader charge is not an oxidation state: in a salt it's usually smaller, and in an alloy it also counts how the atoms share the space.", "Our own script averages the atoms' charges, and gives any maximum of the density on a bond between two like atoms of a non-metal or metalloid to those atoms.", "Electrons between the atoms, as in an electride, count as an atom's unless the density has a maximum there.", "The values leave out spin–orbit coupling.", "The remaining notes are on the crystal's structure and ground state.", "Few compounds of Pa have been made, so a missing competing phase is likelier than usual.", "A partly filled 5f shell has several states in r²SCAN, and a calculation can end in one that is up to 0.1 eV per atom above the lowest, with another gap and another ranking of the magnetic orders.", "r²SCAN can give a metal moments that are too large, or that the real one lacks, and can choose the wrong order."], "caution": "The crystal's structure or ground state is in some doubt; see the notes after the results.", "values": {"mean_charges_e": {"Mg": 1.8, "Pa": 2.85, "O": -1.32}, "mean_basin_volumes_Å3": {"Mg": 5.4, "Pa": 15.4, "O": 12.6}}, "structure": {"cell": {"a": 8.488, "c": 5.362}, "sites": [["Mg", "2a", 0, 0, 0], ["Pa", "8h", 0.2046, 0.3982, 0], ["O", "4d", 0, 0.5, 0.25], ["O", "16i", 0.1002, 0.2019, 0.2517]], "relaxed_in": "r²SCAN", "starting_structure": "a calculated one from the Alexandria database"}, "ground_state": {"method": "r²SCAN", "program": "our DFT code", "energy_above_hull_meV_per_atom": 0, "magnetic_order": "ferromagnetic"}, "notes_on_the_results": {"notes": ["The remaining notes are on the crystal's structure and ground state.", "The ground state's moments on protactinium are the spins alone, without the orbital moments that spin–orbit coupling brings. The real moments on protactinium, and their order, may be quite different, or they may vanish.", "The ground state's Fermi level lies about 0.4 eV above a gap of about 3.4 eV, with 2 electrons between them for every 15 atoms. r²SCAN puts the filled 5f levels of protactinium too high and the empty ones too low, which can close a gap, and then makes its magnetic order unreliable. Such salts are usually insulators, so the real crystal may well have a gap.", "Spin–orbit coupling takes the ground state's density of states at the Fermi level from 0.40 to 0.61 per eV per atom. So large a change may come from a sharp peak, and is then unreliable.", "Spin–orbit coupling takes the ground state's largest spin moment from 0.38 to 0.24 μB."]}, "run_times": {"this_property": ["Our DFT code, r²SCAN single point with Bader charges (15 atoms, 640 k-points, spin-polarised): 41 s on 16 vCPUs (AMD EPYC)."]}}